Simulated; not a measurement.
{"material": "amorphous Hf₁O₁.₇₁N₀.₁₉ on monolayer MoSe₂", "family": "amorphous insulators on monolayer channels", "design": {"channel": "MoSe2", "host": "Hf", "guest": null, "share": 0.3, "nitrogen": 0.1}, "what": "one periodic stack of amorphous Hf₁O₁.₇₁N₀.₁₉ and monolayer MoSe₂, with two interfaces", "formula": "Hf41Mo12H8N8O74Se24", "method": "A stack is periodic, with one perfect trigonal prismatic sheet of 12 formula units between the two faces of a film of the insulator. The film was melted and quenched alone by the learned potential PET-MAD, with every mass set to 25 u, and four hydrogens on each face, which extra anions balance (two H₂O in an oxide). Restraints kept it within 21 Å, the anions apart, and each hydrogen on an anion near its face. That potential, with D3's dispersion, laid the sheet on the film and set the stack's height. Then r²SCAN+rVV10 relaxed its atoms for up to about eight steps at Γ, and r²SCAN at one other k-point lined up the sheet and the film's middle by the potentials at their atoms. The insulator's edges are medians over 6 cells of the glass alone, which PET-MAD quenched and r²SCAN relaxed. They are from PBE0 with 1/ε∞ of exact exchange, in one snapshot of PET-MAD's zero-point and 300 K vibrations. The sheet is cut from the 2H crystal, as r²SCAN+rVV10 relaxes that. Its edges are the free sheet's in HSE06, each moved as spin–orbit coupling moves r²SCAN's. The code is our DFT code, but for the crystal, the spin–orbit shifts and the glass's ε∞, which are VASP's.", "check_against_measurements": {"summary": "This method failed its check, against 20 barriers for holes by photoemission on MoS₂ and WS₂ of one or more layers. A change of insulator was 1.31 eV off (root mean square), where 0.5 was allowed and predicting no change gives 1.28. The values were 1.0 eV off, and the worst, one each of TiO₂ and ZnO, 2.5 eV. Three changes of channel on silica were 0.95 eV off, against 0.57. Six conduction edges by internal photoemission were from 0.4 eV too low to 1.4 eV too high. These figures are from before hydrogen was tethered to the anions in the melt. The channel's gap, which the barrier for electrons subtracts, is unchecked, as are the density, the permittivity and the bonds.", "properties": {}}, "caveats": ["The barriers rest on the dipoles of the film's faces, which the potential and the assumed amount of hydrogen set, and the standard errors leave that out. The potential feels no long-range field, and nothing keeps a film unpolarised. So a stack's barriers are for the film's middle, between faces whose own can differ by 2 eV. An insulator that is grown on a sheet may meet it quite differently, and its screening of the sheet's gap isn't included.", "A stack has a gap if r²SCAN gives it over 0.3 eV at its one k-point. The others are averaged in, and the mean is unsound if they are the majority.", "By our own rule, a cell is partly crystallised if its cations' strongest Bragg peak is over half a perfect crystal's. Glassy ones have 0.15 to 0.4 of it, and some lie between.", "The hybrid's gaps of these glasses can miss those of real films by about 2 eV either way. Silica's is 9.9 eV against a measured 8.9 (Afanas'ev and Stesmans, 2000).", "The quick quench leaves defects in some films, such as molecules of water, or silicon with under four anions."], "this_stack": {"electron_barrier_ev": 1.81, "hole_barrier_ev": 1.688, "r2scan_gap_at_one_k_point_ev": 1.987}, "mean_of_all_stacks": {"electron_barrier_ev": 1.956, "hole_barrier_ev": 1.54, "percent_with_a_gap": 100.0}, "partly_crystallised": false, "strongest_bragg_peak_of_the_cations": 0.373, "closest_pair_across_without_hydrogen": {"atoms": "Se–O", "angstrom": 2.82}, "hydrogens_on_no_anion": 0, "oxygens_with_two_or_more_hydrogens": 0, "quench_ps": 14.1, "structure_from_learned_potential": {"lattice_angstrom": [[11.46, 0.0, 0.0], [-5.73, 9.924, 0.0], [0.0, 0.0, 23.344]], "sites_fractional": [["Mo", 0.1638, 0.6501, 0.0775], ["Se", 0.8326, 0.3181, 0.006], ["Se", 0.8295, 0.3153, 0.1481], ["Mo", 0.331, 0.9824, 0.0764], ["Se", 0.9978, 0.6509, 0.0068], ["Se", 0.9975, 0.6496, 0.1489], ["Mo", 0.1641, 0.1506, 0.0786], ["Se", 0.8334, 0.8182, 0.006], ["Se", 0.8304, 0.8168, 0.1483], ["Mo", 0.3311, 0.4829, 0.0774], ["Se", 0.9988, 0.1502, 0.0067], ["Se", 0.9969, 0.1502, 0.149], ["Mo", 0.4982, 0.8168, 0.076], ["Se", 0.1631, 0.4822, 0.0073], ["Se", 0.1633, 0.4824, 0.1476], ["Mo", 0.4985, 0.3173, 0.0766], ["Se", 0.1635, 0.9842, 0.008], ["Se", 0.1663, 0.9838, 0.1488], ["Mo", 0.6667, 0.6508, 0.0762], ["Se", 0.33, 0.3156, 0.0072], ["Se", 0.3331, 0.3178, 0.1489], ["Mo", 0.832, 0.9838, 0.0773], ["Se", 0.4976, 0.6487, 0.0055], ["Se", 0.5008, 0.6512, 0.1459], ["Mo", 0.6659, 0.1499, 0.0758], ["Se", 0.3301, 0.8153, 0.0054], ["Se", 0.3321, 0.8173, 0.1473], ["Mo", 0.8315, 0.4835, 0.0775], ["Se", 0.4979, 0.1502, 0.0052], ["Se", 0.4986, 0.1487, 0.145], ["Mo", 0.9975, 0.8168, 0.0782], ["Se", 0.6659, 0.4833, 0.0059], ["Se", 0.6641, 0.4835, 0.1477], ["Mo", 0.9964, 0.3152, 0.0776], ["Se", 0.6658, 0.9828, 0.0052], ["Se", 0.6634, 0.9829, 0.1474], ["Hf", 0.2197, 0.4746, 0.8196], ["O", 0.4597, 0.812, 0.5308], ["O", 0.051, 0.4618, 0.6831], ["O", 0.8969, 0.0017, 0.7504], ["O", 0.823, 0.218, 0.5905], ["Hf", 0.8893, 0.6852, 0.608], ["O", 0.6298, 0.2087, 0.7046], ["O", 0.7403, 0.1403, 0.4831], ["O", 0.1049, 0.957, 0.8744], ["O", 0.7583, 0.185, 0.8019], ["Hf", 0.7299, 0.786, 0.4709], ["Hf", 0.7737, 0.4921, 0.4494], ["O", 0.3488, 0.6293, 0.7628], ["Hf", 0.6874, 0.0904, 0.6559], ["O", 0.6046, 0.9443, 0.7205], ["Hf", 0.3816, 0.8267, 0.762], ["O", 0.0868, 0.8827, 0.4054], ["O", 0.0893, 0.2293, 0.5495], ["Hf", 0.2293, 0.5687, 0.3128], ["Hf", 0.0605, 0.8257, 0.4931], ["Hf", 0.67, 0.4305, 0.7127], ["O", 0.8377, 0.796, 0.6651], ["Hf", 0.1546, 0.0886, 0.5718], ["O", 0.1497, 0.116, 0.3231], ["O", 0.7845, 0.3287, 0.3], ["Hf", 0.9344, 0.5098, 0.3337], ["O", 0.6866, 0.7148, 0.5627], ["O", 0.7113, 0.8168, 0.8095], ["O", 0.7738, 0.5301, 0.3514], ["O", 0.1922, 0.3292, 0.6664], ["O", 0.4353, 0.1759, 0.3899], ["Hf", 0.4188, 0.7443, 0.4469], ["O", 0.4864, 0.3182, 0.659], ["O", 0.3859, 0.1165, 0.8425], ["O", 0.5148, 0.1396, 0.4925], ["O", 0.5124, 0.2042, 0.2717], ["N", 0.1233, 0.4873, 0.5721], ["N", 0.8578, 0.0207, 0.2923], ["Hf", 0.3908, 0.9523, 0.5382], ["Hf", 0.9348, 0.1561, 0.4798], ["N", 0.3859, 0.0086, 0.7387], ["O", 0.9977, 0.0869, 0.6356], ["Hf", 0.4194, 0.1165, 0.6641], ["O", 0.0067, 0.7993, 0.7752], ["O", 0.5365, 0.6527, 0.4444], ["Hf", 0.3463, 0.5087, 0.6965], ["Hf", 0.0751, 0.1539, 0.7222], ["Hf", 0.3315, 0.1494, 0.3171], ["O", 0.7199, 0.5054, 0.6253], ["O", 0.6183, 0.9003, 0.4247], ["Hf", 0.6892, 0.8767, 0.3445], ["Hf", 0.8654, 0.1967, 0.3189], ["Hf", 0.6937, 0.2452, 0.5389], ["O", 0.8136, 0.9625, 0.5164], ["O", 0.3333, 0.3583, 0.4434], ["O", 0.9579, 0.5267, 0.4167], ["O", 0.4663, 0.3691, 0.3186], ["O", 0.997, 0.6663, 0.6663], ["Hf", 0.066, 0.5347, 0.4959], ["O", 0.2398, 0.0013, 0.5161], ["Hf", 0.4744, 0.5144, 0.3718], ["Hf", 0.7149, 0.9835, 0.7895], ["O", 0.5307, 0.9537, 0.8221], ["Hf", 0.5458, 0.1362, 0.7904], ["O", 0.205, 0.1242, 0.7675], ["Hf", 0.3789, 0.2935, 0.8236], ["Hf", 0.5262, 0.4427, 0.591], ["O", 0.9109, 0.1429, 0.3923], ["O", 0.293, 0.4649, 0.3512], ["O", 0.5626, 0.6867, 0.3241], ["O", 0.2184, 0.7323, 0.7087], ["Hf", 0.6239, 0.3357, 0.3403], ["O", 0.6963, 0.2909, 0.4117], ["O", 0.3459, 0.6384, 0.2465], ["O", 0.2376, 0.0801, 0.6421], ["Hf", 0.5128, 0.7176, 0.5938], ["O", 0.5477, 0.3184, 0.7794], ["O", 0.3315, 0.7244, 0.3682], ["Hf", 0.0259, 0.3197, 0.6236], ["Hf", 0.8417, 0.9205, 0.6006], ["O", 0.5169, 0.5706, 0.654], ["O", 0.8485, 0.4665, 0.7418], ["O", 0.4972, 0.4146, 0.8838], ["O", 0.0318, 0.4022, 0.3131], ["N", 0.8163, 0.8474, 0.393], ["Hf", 0.8296, 0.7894, 0.754], ["Hf", 0.0034, 0.0091, 0.3796], ["O", 0.3486, 0.4107, 0.7681], ["O", 0.2729, 0.8414, 0.5987], ["N", 0.9893, 0.8844, 0.5646], ["O", 0.8428, 0.6848, 0.4767], ["O", 0.227, 0.7954, 0.8128], ["O", 0.0692, 0.2849, 0.7757], ["O", 0.0223, 0.6637, 0.5531], ["O", 0.3482, 0.6568, 0.643], ["Hf", 0.2242, 0.8284, 0.3774], ["Hf", 0.1579, 0.6514, 0.6277], ["Hf", 0.5958, 0.0766, 0.4217], ["N", 0.0619, 0.5055, 0.8055], ["Hf", 0.0512, 0.6469, 0.7557], ["Hf", 0.2453, 0.4018, 0.5088], ["O", 0.2978, 0.9638, 0.3178], ["O", 0.7014, 0.5963, 0.7475], ["O", 0.0548, 0.0777, 0.4588], ["Hf", 0.4433, 0.2735, 0.4682], ["O", 0.5813, 0.4362, 0.4195], ["O", 0.4184, 0.5276, 0.5532], ["O", 0.0485, 0.3532, 0.4696], ["N", 0.5353, 0.0916, 0.6002], ["O", 0.6615, 0.9123, 0.6186], ["O", 0.4024, 0.9225, 0.4386], ["O", 0.2322, 0.3208, 0.8696], ["O", 0.8499, 0.4231, 0.5122], ["O", 0.2967, 0.5874, 0.8882], ["O", 0.1712, 0.7394, 0.4653], ["O", 0.6115, 0.3885, 0.5221], ["O", 0.263, 0.5693, 0.4707], ["Hf", 0.9248, 0.3407, 0.7591], ["O", 0.8781, 0.1989, 0.6926], ["O", 0.1117, 0.6737, 0.3185], ["Hf", 0.2061, 0.9627, 0.8072], ["O", 0.349, 0.2728, 0.547], ["N", 0.6546, 0.06, 0.3373], ["H", 0.8892, 0.9975, 0.2555], ["H", 0.5367, 0.1552, 0.2455], ["H", 0.5958, 0.0539, 0.3033], ["H", 0.4376, 0.6628, 0.2567], ["H", 0.5922, 0.4731, 0.8786], ["H", 0.2656, 0.3551, 0.9076], ["H", 0.2784, 0.6591, 0.8954], ["H", 0.1271, 0.0031, 0.9105]]}, "structure_after_r2scan": {"lattice_angstrom": [[11.46, 0.0, 0.0], [-5.73, 9.924, 0.0], [0.0, 0.0, 23.344]], "sites_fractional": [["Mo", 0.1749, 0.5917, 0.0774], ["Se", 0.8418, 0.2586, 0.006], ["Se", 0.8413, 0.2569, 0.1491], ["Mo", 0.3409, 0.926, 0.0762], ["Se", 0.0077, 0.591, 0.0063], ["Se", 0.0081, 0.5913, 0.1491], ["Mo", 0.1746, 0.0907, 0.0769], ["Se", 0.8418, 0.7578, 0.0057], ["Se", 0.8408, 0.7577, 0.1484], ["Mo", 0.341, 0.4245, 0.0773], ["Se", 0.0078, 0.0913, 0.0058], ["Se", 0.0082, 0.0905, 0.1481], ["Mo", 0.5075, 0.7581, 0.0767], ["Se", 0.1738, 0.4243, 0.0065], ["Se", 0.1739, 0.4239, 0.1483], ["Mo", 0.5088, 0.2589, 0.077], ["Se", 0.1736, 0.9239, 0.0055], ["Se", 0.1751, 0.925, 0.1485], ["Mo", 0.6745, 0.5913, 0.0768], ["Se", 0.3415, 0.2577, 0.0059], ["Se", 0.3411, 0.2573, 0.1485], ["Mo", 0.841, 0.924, 0.0769], ["Se", 0.5071, 0.5912, 0.0055], ["Se", 0.5084, 0.5917, 0.1479], ["Mo", 0.6757, 0.091, 0.0769], ["Se", 0.3409, 0.759, 0.0058], ["Se", 0.3416, 0.7617, 0.147], ["Mo", 0.8411, 0.4244, 0.0778], ["Se", 0.5094, 0.0927, 0.0053], ["Se", 0.5086, 0.0907, 0.147], ["Mo", 0.008, 0.758, 0.0775], ["Se", 0.6756, 0.425, 0.0058], ["Se", 0.6745, 0.4254, 0.1486], ["Mo", 0.0077, 0.2575, 0.0774], ["Se", 0.6747, 0.9243, 0.0055], ["Se", 0.6741, 0.9236, 0.1482], ["Hf", 0.2159, 0.488, 0.82], ["O", 0.4558, 0.8273, 0.5307], ["O", 0.0506, 0.4788, 0.6824], ["O", 0.8936, 0.0179, 0.7503], ["O", 0.8203, 0.2372, 0.591], ["Hf", 0.8874, 0.7011, 0.6076], ["O", 0.6266, 0.2235, 0.7047], ["O", 0.7392, 0.1583, 0.4835], ["O", 0.1076, 0.9875, 0.8766], ["O", 0.7564, 0.201, 0.802], ["Hf", 0.7272, 0.804, 0.4711], ["Hf", 0.7704, 0.5083, 0.4487], ["O", 0.3442, 0.644, 0.7638], ["Hf", 0.6849, 0.1066, 0.656], ["O", 0.6022, 0.9628, 0.7211], ["Hf", 0.3766, 0.8415, 0.7636], ["O", 0.0845, 0.9006, 0.4041], ["O", 0.0874, 0.2459, 0.5492], ["Hf", 0.226, 0.5805, 0.3145], ["Hf", 0.0575, 0.8433, 0.4919], ["Hf", 0.6696, 0.4468, 0.7123], ["O", 0.8352, 0.8116, 0.665], ["Hf", 0.1527, 0.1051, 0.5727], ["O", 0.1478, 0.1311, 0.3218], ["O", 0.7818, 0.3446, 0.2998], ["Hf", 0.9321, 0.5278, 0.3324], ["O", 0.6843, 0.7312, 0.5626], ["O", 0.706, 0.83, 0.8086], ["O", 0.7698, 0.5452, 0.3502], ["O", 0.1896, 0.3451, 0.6666], ["O", 0.4315, 0.1929, 0.3893], ["Hf", 0.4159, 0.7603, 0.4464], ["O", 0.484, 0.3341, 0.659], ["O", 0.3851, 0.1344, 0.8432], ["O", 0.5136, 0.1559, 0.4925], ["O", 0.5093, 0.2229, 0.2689], ["N", 0.1236, 0.505, 0.5718], ["N", 0.859, 0.0375, 0.2935], ["Hf", 0.388, 0.968, 0.5384], ["Hf", 0.933, 0.1728, 0.4799], ["N", 0.3822, 0.0251, 0.7405], ["O", 0.9961, 0.102, 0.6352], ["Hf", 0.4172, 0.1321, 0.6651], ["O", 0.0039, 0.8177, 0.7761], ["O", 0.5343, 0.6692, 0.4448], ["Hf", 0.342, 0.5249, 0.6967], ["Hf", 0.0723, 0.1707, 0.7225], ["Hf", 0.3299, 0.1671, 0.3158], ["O", 0.7178, 0.5207, 0.6251], ["O", 0.6171, 0.9163, 0.4248], ["Hf", 0.6854, 0.8913, 0.344], ["Hf", 0.8633, 0.2135, 0.3189], ["Hf", 0.6919, 0.263, 0.539], ["O", 0.8121, 0.9805, 0.5168], ["O", 0.3335, 0.3761, 0.4449], ["O", 0.9538, 0.5401, 0.4152], ["O", 0.4617, 0.3851, 0.3185], ["O", 0.994, 0.6823, 0.6664], ["Hf", 0.0634, 0.5515, 0.4954], ["O", 0.2367, 0.017, 0.5159], ["Hf", 0.4704, 0.528, 0.3734], ["Hf", 0.711, 0.9982, 0.7906], ["O", 0.5271, 0.9688, 0.8227], ["Hf", 0.5438, 0.1525, 0.7914], ["O", 0.202, 0.1402, 0.7677], ["Hf", 0.3793, 0.311, 0.8232], ["Hf", 0.5228, 0.4578, 0.5912], ["O", 0.9069, 0.1624, 0.3926], ["O", 0.2875, 0.4824, 0.3575], ["O", 0.5596, 0.7003, 0.3252], ["O", 0.2149, 0.7484, 0.7096], ["Hf", 0.6209, 0.3513, 0.3392], ["O", 0.6922, 0.3064, 0.4111], ["O", 0.3347, 0.6166, 0.246], ["O", 0.2357, 0.0958, 0.6427], ["Hf", 0.5094, 0.7341, 0.5943], ["O", 0.5449, 0.3343, 0.7784], ["O", 0.331, 0.7424, 0.3672], ["Hf", 0.0239, 0.3365, 0.6233], ["Hf", 0.8393, 0.9364, 0.601], ["O", 0.5127, 0.5861, 0.6542], ["O", 0.848, 0.4819, 0.7415], ["O", 0.498, 0.4336, 0.8832], ["O", 0.0291, 0.4182, 0.3138], ["N", 0.8136, 0.8649, 0.393], ["Hf", 0.8274, 0.8064, 0.7538], ["Hf", 0.0012, 0.0259, 0.3784], ["O", 0.3458, 0.4262, 0.768], ["O", 0.2711, 0.8594, 0.5992], ["N", 0.9865, 0.9003, 0.5643], ["O", 0.8402, 0.7018, 0.4754], ["O", 0.2229, 0.8129, 0.8141], ["O", 0.0671, 0.3008, 0.7766], ["O", 0.021, 0.6815, 0.5529], ["O", 0.3464, 0.6754, 0.6437], ["Hf", 0.2232, 0.8463, 0.3762], ["Hf", 0.1554, 0.6684, 0.6281], ["Hf", 0.5951, 0.0926, 0.422], ["N", 0.0606, 0.5215, 0.8048], ["Hf", 0.0474, 0.664, 0.7562], ["Hf", 0.2432, 0.4204, 0.5092], ["O", 0.2994, 0.9822, 0.3171], ["O", 0.7026, 0.6121, 0.7474], ["O", 0.0521, 0.0947, 0.4575], ["Hf", 0.4404, 0.288, 0.4685], ["O", 0.5785, 0.451, 0.4189], ["O", 0.4161, 0.5444, 0.5535], ["O", 0.0462, 0.3705, 0.4699], ["N", 0.5322, 0.1065, 0.6003], ["O", 0.6588, 0.9281, 0.6193], ["O", 0.4006, 0.9391, 0.438], ["O", 0.229, 0.331, 0.8704], ["O", 0.8477, 0.4407, 0.5115], ["O", 0.2835, 0.5917, 0.8917], ["O", 0.166, 0.7552, 0.4634], ["O", 0.6093, 0.4058, 0.5214], ["O", 0.2604, 0.5867, 0.4707], ["Hf", 0.9221, 0.3557, 0.7588], ["O", 0.8779, 0.215, 0.6923], ["O", 0.111, 0.6904, 0.3185], ["Hf", 0.2037, 0.9811, 0.8088], ["O", 0.3476, 0.2879, 0.548], ["N", 0.6521, 0.0765, 0.3371], ["H", 0.894, 0.0154, 0.2575], ["H", 0.5316, 0.1699, 0.244], ["H", 0.5934, 0.073, 0.3036], ["H", 0.428, 0.6436, 0.2543], ["H", 0.5903, 0.5021, 0.8776], ["H", 0.2629, 0.3697, 0.9077], ["H", 0.2656, 0.6645, 0.8977], ["H", 0.1099, 0.0587, 0.8991]]}, "definitions": "The barrier for holes is the channel's valence edge less the insulator's, and that for electrons is the insulator's conduction edge less the channel's. By our own rule, the glass's valence edge passes over one filled level for every 20 anions, which in oxides usually puts it 0.2 to 0.7 eV under the highest, and with nitrogen can put it further. Its conduction edge passes over up to as many empty levels that are spread over fewer than ten atoms.", "run_times": ["r²SCAN and HSE06 on the channel in our DFT code, 2 runs (3 to 12 atoms): 10 to 58 s each on 16 vCPUs (AMD EPYC).", "melt, quench and vibrations of the glass with PET-MAD, 6 runs (99 atoms): 1,754 to 2,446 s each on 4 vCPUs (AMD EPYC).", "r²SCAN relaxation of the glass in our DFT code, 6 runs (99 atoms): 129 to 827 s each on 16 vCPUs (AMD EPYC, Intel Xeon).", "levels of the glass in our DFT code, once with HSE06 and twice with dielectric-dependent PBE0, 6 runs (99 atoms): 423 to 873 s each on 16 vCPUs (AMD EPYC, Intel Xeon).", "melt and quench of the film with PET-MAD, 16 runs (131 atoms): 1,026 to 1,591 s each on 4 vCPUs (AMD EPYC, Intel Xeon).", "relaxation of the sheet on the film with PET-MAD and D3, 16 runs (167 atoms): 233 to 711 s each on 4 vCPUs (AMD EPYC, Intel Xeon).", "r²SCAN+rVV10 relaxation of the stack in our DFT code, 16 runs (167 atoms): 104 to 283 s each on 16 vCPUs (AMD EPYC, Intel Xeon)."]}